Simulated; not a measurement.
{"material": "amorphous SiO₂/largely crystalline HfO₂ with an oxide layer of 75% V and 25% La", "family": "dipole layers between amorphous silica and largely crystalline hafnia", "design": {"dopant": "La", "codopant": "V", "share": 75}, "added_cations_1e14_per_cm2": {"La": 1.81, "V": 5.44}, "method": "Learned potentials made this structure. NEP89 quenched the two films, and PET-MAD relaxed them, and then, with every mass set to 25 u, melted the middle of the stack at 5000 K, held it at 3200 K for 4.5 ps, cooled it to 1400 K in 9 ps and then to 100 K, and relaxed it. r²SCAN at 500 eV (PAW, Γ point, dipole correction) then relaxed it for up to 12 steps, towards 0.12 eV/Å. Atoms tagged 0 stayed where the potentials put them, and those tagged 2 moved as one body. The undoped stacks' and crystalline oxides' values were calculated beforehand in the DFT code, with the same PAW files. A threshold shift is the vacuum step of a blank, which is the same stack with a layer of HfO₂, less this stack's.", "check_against_measurements": "This method missed its check: for six elements, differences between mean shifts were 0.32 V off, where 0.25 was allowed and predicting no change gives 0.44. That supports a large change's direction, and not its size. The other quantities are unchecked. No measured shift was compared for V.", "limits": "There is no silicon channel, gate metal or fixed charge, and the layer was put at the interface by hand. The potentials have no explicit long-range electrostatics. PET-MAD's energies favour large dipoles more than r²SCAN's do, so it probably exaggerates differences between layers. The slab's free faces can set its gap. The melt's height is fixed by an assumed volume for each oxide, which the added thickness mostly repeats.", "note": "This is one small glass. Its step scatters from glass to glass by 0.6 to 1.2 V, depending on the layer, so only the mean of many is a prediction. A state's shares are as the DFT code divides it among the atoms, and another division would give other shares.", "zero_of_the_shifts": "The blank only adds HfO₂ to HfO₂, which should shift nothing, yet its vacuum step lies 0.26 ± 0.05 V from that of the stack with no layer, for an unknown cause. So the zero of these shifts is unsure by about that much, and those from the blank were mostly more negative than the measured ones.", "threshold_shift_of_all_cells_V": {"mean": -0.343, "standard_error": 0.073, "cells": 127, "mean_from_the_stack_with_no_layer": -0.077}, "r2SCAN": {"vacuum_step_hafnia_less_silica_eV": -0.971, "slab_gap_eV": 1.422, "highest_filled_state_shares": {"O": 0.94, "Si": 0.0, "Hf": 0.06, "La": 0.0, "V": 0.0}, "lowest_empty_state_shares": {"O": 0.27, "Si": 0.0, "Hf": 0.02, "La": 0.01, "V": 0.7}, "threshold_shift_V": -0.669, "largest_force_left_eV_per_angstrom": 0.068, "dopants": {"La": {"effective_coordination_number": 5.18, "oxygen_bond_angstrom": 2.392, "share_of_its_oxygens_on_Si": 0.27, "share_of_its_oxygens_on_Hf": 0.27}, "V": {"effective_coordination_number": 3.88, "oxygen_bond_angstrom": 1.72, "share_of_its_oxygens_on_Si": 0.3, "share_of_its_oxygens_on_Hf": 0.3}}, "Si_O_Si_bridges": 44, "oxygens_on_one_Si": 8, "O_O_bonds": 0}, "HSE06_on_that_structure": {"vacuum_step_hafnia_less_silica_eV": -1.028, "slab_gap_eV": 2.546}, "structure_from_the_learned_potentials": {"cell_angstrom": [10.5, 10.5, 30.0], "elements": "O O Si O Si O Si O O O O Si O Si O O Si O O O O O O Si O O O O Si O O O Si Si Si O O Si O O Si O Si O O Si Si O O Si O Si Si O Si Si O O O O O O O O O O O Si O O Si Si O O Hf Hf O O O Hf Hf O O O O Hf Hf O Hf O Hf Hf O O O O O O O Hf Hf O O O O O O O O O Hf Hf O O O Hf Hf O O Hf O Hf O O O O Hf O Hf Hf O Hf Hf O O O O O Hf O Hf O O O La O O O O V O O O La V O O O O V O O O O V O O V V O", "tags": "00001100111011010101000000110000100001011011001110101111010001100100101011122122111212212221211121221111211112211212122221222111222112221212122111111111111111111111111111", "positions_angstrom": [[2.664, 7.051, 7.487], [5.564, 3.476, 7.958], [6.219, 0.589, 6.988], [2.446, 10.055, 8.898], [3.86, 4.263, 11.733], [8.165, 10.204, 10.179], [6.163, 3.412, 6.457], [1.375, 8.033, 5.454], [6.612, 10.341, 12.737], [6.648, 6.594, 10.092], [5.367, 8.042, 11.99], [8.824, 4.387, 7.276], [4.778, 5.572, 11.818], [6.8, 3.113, 13.5], [7.292, 1.156, 8.1], [0.176, 6.406, 12.135], [5.41, 6.345, 5.964], [4.082, 7.113, 9.831], [6.736, 7.254, 5.655], [0.21, 10.401, 9.933], [0.376, 8.959, 7.705], [8.032, 5.595, 7.956], [9.531, 3.603, 8.516], [0.558, 3.048, 8.538], [3.46, 4.846, 8.536], [6.916, 9.828, 6.254], [3.881, 3.418, 13.175], [5.85, 0.807, 10.343], [0.179, 8.973, 6.107], [4.008, 6.889, 5.27], [3.392, 2.081, 8.558], [5.607, 4.732, 5.64], [1.242, 3.34, 11.474], [7.649, 8.38, 6.446], [3.836, 6.4, 8.414], [9.908, 4.815, 6.135], [5.872, 1.86, 5.991], [9.553, 10.176, 11.013], [5.21, 6.528, 7.563], [1.098, 7.96, 10.04], [9.056, 2.371, 11.814], [7.77, 8.082, 8.056], [5.265, 6.853, 10.927], [9.219, 6.852, 9.95], [9.162, 8.438, 5.808], [3.307, 0.58, 7.936], [7.888, 6.795, 9.041], [9.661, 0.906, 12.064], [10.149, 3.598, 11.765], [0.934, 4.253, 6.03], [2.26, 4.599, 11.627], [4.21, 3.451, 8.822], [7.346, 1.017, 9.72], [6.015, 2.345, 12.369], [1.059, 9.303, 9.117], [5.605, 0.824, 11.95], [0.987, 2.714, 5.408], [4.395, 3.428, 10.451], [1.383, 4.032, 7.559], [1.86, 5.415, 5.396], [4.829, 0.07, 7.684], [1.239, 2.906, 9.94], [8.097, 2.278, 10.498], [2.594, 0.757, 6.481], [7.766, 3.491, 6.476], [8.351, 2.829, 13.199], [0.278, 0.039, 5.6], [2.464, 6.873, 5.867], [4.016, 0.713, 12.344], [0.528, 1.597, 7.789], [10.354, 7.436, 10.972], [1.073, 1.298, 6.26], [0.008, 3.619, 14.757], [0.029, 6.361, 15.646], [3.759, 5.36, 20.671], [2.458, 8.736, 24.309], [0.987, 8.739, 22.916], [4.088, 1.354, 14.862], [8.958, 8.747, 22.709], [2.46, 1.734, 24.309], [2.881, 8.68, 17.456], [7.337, 9.254, 19.627], [2.464, 6.934, 20.898], [1.312, 10.488, 24.73], [7.272, 0.393, 17.045], [2.459, 5.232, 24.307], [10.375, 3.486, 23.194], [2.23, 4.877, 19.416], [7.712, 5.238, 24.293], [3.757, 6.985, 24.679], [5.122, 6.987, 23.203], [8.982, 8.626, 20.534], [3.756, 10.486, 24.684], [4.485, 3.484, 21.058], [4.95, 7.146, 21.057], [2.375, 0.025, 20.888], [8.958, 1.737, 22.711], [6.782, 4.757, 13.592], [0.99, 5.235, 22.91], [5.12, 10.486, 23.206], [0.994, 0.236, 19.342], [1.794, 2.134, 12.352], [0.781, 2.543, 17.133], [10.212, 6.871, 21.078], [3.704, 8.74, 22.723], [7.384, 4.142, 19.67], [10.189, 3.715, 21.098], [9.908, 5.491, 18.692], [1.802, 2.058, 19.686], [6.234, 8.738, 22.91], [5.123, 3.486, 23.203], [9.229, 6.835, 17.168], [7.242, 6.499, 18.074], [6.236, 1.735, 22.917], [1.781, 8.705, 19.306], [10.377, 6.987, 23.192], [6.25, 7.687, 19.54], [9.009, 6.99, 24.661], [6.566, 10.485, 24.728], [7.711, 8.738, 24.295], [8.962, 5.239, 22.708], [2.024, 6.136, 15.82], [1.312, 3.487, 24.73], [9.007, 10.49, 24.672], [3.708, 1.734, 22.723], [10.204, 10.198, 20.859], [9.02, 5.1, 20.594], [7.683, 6.874, 20.664], [7.714, 1.736, 24.299], [10.374, 10.49, 23.196], [3.756, 3.482, 24.679], [3.409, 8.824, 20.684], [3.687, 1.614, 20.594], [6.236, 5.238, 22.909], [6.567, 3.49, 24.724], [1.314, 6.984, 24.724], [7.963, 5.619, 15.836], [9.007, 3.488, 24.664], [0.999, 6.719, 19.489], [3.708, 5.233, 22.723], [2.343, 3.325, 18.122], [0.99, 1.738, 22.914], [6.568, 6.989, 24.723], [4.838, 10.475, 20.962], [5.357, 1.558, 16.743], [4.412, 8.525, 18.77], [9.733, 8.758, 11.724], [1.699, 1.494, 14.701], [5.694, 8.758, 14.758], [3.202, 1.798, 13.496], [2.309, 0.014, 17.619], [9.796, 0.221, 18.129], [7.757, 7.591, 13.478], [9.228, 5.619, 13.609], [8.856, 10.407, 16.772], [4.079, 2.332, 18.548], [6.275, 3.889, 17.158], [6.357, 2.884, 15.028], [9.853, 7.977, 18.781], [0.375, 2.183, 15.484], [8.869, 8.706, 16.425], [5.045, 5.531, 19.053], [5.212, 5.806, 15.572], [9.533, 0.974, 15.53], [6.466, 4.85, 15.431], [2.762, 4.448, 16.499], [2.984, 7.826, 15.642], [6.522, 4.926, 18.48], [6.423, 8.613, 13.34], [1.768, 6.898, 17.606]]}, "structure_after_r2SCAN": {"cell_angstrom": [10.5, 10.5, 30.0], "elements": "O O Si O Si O Si O O O O Si O Si O O Si O O O O O O Si O O O O Si O O O Si Si Si O O Si O O Si O Si O O Si Si O O Si O Si Si O Si Si O O O O O O O O O O O Si O O Si Si O O Hf Hf O O O Hf Hf O O O O Hf Hf O Hf O Hf Hf O O O O O O O Hf Hf O O O O O O O O O Hf Hf O O O Hf Hf O O Hf O Hf O O O O Hf O Hf Hf O Hf Hf O O O O O Hf O Hf O O O La O O O O V O O O La V O O O O V O O O O V O O V V O", "tags": "00001100111011010101000000110000100001011011001110101111010001100100101011122122111212212221211121221111211112211212122221222111222112221212122111111111111111111111111111", "positions_angstrom": [[2.664, 7.051, 7.487], [5.564, 3.476, 7.958], [6.219, 0.589, 6.988], [2.446, 10.055, 8.898], [3.826, 4.36, 11.688], [8.109, 10.287, 10.216], [6.163, 3.412, 6.457], [1.375, 8.033, 5.454], [6.556, 10.504, 12.801], [6.632, 6.582, 10.056], [5.427, 8.142, 11.881], [8.824, 4.387, 7.276], [4.763, 5.652, 11.8], [6.83, 3.281, 13.597], [7.292, 1.156, 8.1], [0.155, 6.5, 12.171], [5.41, 6.345, 5.964], [4.067, 7.154, 9.808], [6.736, 7.254, 5.655], [0.169, 10.442, 9.9], [0.376, 8.959, 7.705], [8.032, 5.595, 7.956], [9.531, 3.603, 8.516], [0.558, 3.048, 8.538], [3.46, 4.846, 8.536], [6.916, 9.828, 6.254], [3.822, 3.59, 13.166], [5.809, 0.966, 10.41], [0.179, 8.973, 6.107], [4.008, 6.889, 5.27], [3.392, 2.081, 8.558], [5.607, 4.732, 5.64], [1.195, 3.427, 11.451], [7.649, 8.38, 6.446], [3.836, 6.4, 8.414], [9.908, 4.815, 6.135], [5.872, 1.86, 5.991], [9.524, 10.257, 11.001], [5.21, 6.528, 7.563], [1.076, 8.006, 10.056], [9.017, 2.474, 11.81], [7.77, 8.082, 8.056], [5.266, 6.906, 10.886], [9.202, 6.887, 9.97], [9.162, 8.438, 5.808], [3.307, 0.58, 7.936], [7.89, 6.797, 9.038], [9.641, 1.006, 12.031], [10.102, 3.698, 11.7], [0.934, 4.253, 6.03], [2.232, 4.681, 11.5], [4.21, 3.451, 8.822], [7.297, 1.098, 9.74], [5.985, 2.524, 12.492], [1.04, 9.335, 9.118], [5.574, 1.018, 12.027], [0.987, 2.714, 5.408], [4.392, 3.468, 10.455], [1.383, 4.032, 7.559], [1.86, 5.415, 5.396], [4.829, 0.07, 7.684], [1.216, 2.865, 9.953], [8.039, 2.37, 10.504], [2.594, 0.757, 6.481], [7.766, 3.491, 6.476], [8.349, 2.916, 13.222], [0.278, 0.039, 5.6], [2.464, 6.873, 5.867], [3.99, 0.904, 12.458], [0.528, 1.597, 7.789], [10.327, 7.503, 10.987], [1.073, 1.298, 6.26], [-0.026, 3.925, 14.751], [-0.179, 6.705, 15.728], [3.492, 5.833, 20.846], [2.132, 9.203, 24.496], [0.661, 9.206, 23.103], [4.032, 1.72, 14.988], [8.632, 9.214, 22.895], [2.134, 2.201, 24.496], [2.526, 9.161, 17.699], [7.001, 9.707, 19.817], [2.175, 7.39, 21.091], [0.986, 10.954, 24.917], [7.079, 0.693, 17.02], [2.133, 5.699, 24.494], [10.049, 3.952, 23.38], [1.987, 5.368, 19.566], [7.386, 5.704, 24.48], [3.431, 7.451, 24.866], [4.796, 7.453, 23.39], [8.656, 9.081, 20.702], [3.43, 10.952, 24.871], [4.192, 3.955, 21.236], [4.653, 7.613, 21.229], [2.067, 0.503, 21.075], [8.632, 2.203, 22.898], [6.829, 4.928, 13.643], [0.664, 5.701, 23.097], [4.794, 10.953, 23.393], [0.681, 0.721, 19.556], [1.728, 2.298, 12.446], [0.656, 2.969, 17.191], [9.899, 7.324, 21.258], [3.378, 9.207, 22.91], [7.143, 4.611, 19.703], [9.868, 4.175, 21.28], [9.646, 5.927, 18.877], [1.521, 2.551, 19.865], [5.908, 9.204, 23.097], [4.797, 3.952, 23.39], [9.056, 7.228, 17.314], [6.987, 6.989, 18.166], [5.91, 2.201, 23.104], [1.442, 9.166, 19.538], [10.051, 7.453, 23.379], [5.948, 8.117, 19.688], [8.683, 7.456, 24.848], [6.24, 10.951, 24.915], [7.385, 9.204, 24.482], [8.636, 5.705, 22.895], [1.809, 6.631, 16.007], [0.986, 3.953, 24.917], [8.681, 10.956, 24.858], [3.382, 2.2, 22.91], [9.871, 10.661, 21.032], [8.71, 5.555, 20.765], [7.36, 7.316, 20.818], [7.388, 2.202, 24.486], [10.048, 10.956, 23.383], [3.43, 3.948, 24.866], [3.094, 9.289, 20.886], [3.393, 2.079, 20.784], [5.91, 5.704, 23.096], [6.241, 3.956, 24.911], [0.988, 7.45, 24.911], [7.807, 5.938, 16.0], [8.681, 3.955, 24.851], [0.705, 7.172, 19.694], [3.382, 5.699, 22.91], [2.119, 3.775, 18.297], [0.664, 2.204, 23.101], [6.242, 7.455, 24.91], [4.523, 10.936, 21.151], [5.213, 1.984, 16.933], [4.079, 8.977, 18.974], [9.705, 8.839, 11.71], [1.641, 1.786, 14.835], [5.548, 8.723, 14.631], [3.147, 2.006, 13.573], [1.97, 0.49, 17.846], [9.516, 0.67, 18.27], [7.753, 7.773, 13.494], [9.205, 5.857, 13.725], [8.704, 10.791, 16.85], [3.83, 2.76, 18.703], [5.994, 4.318, 17.234], [6.405, 3.129, 15.151], [9.518, 8.415, 18.973], [0.308, 2.517, 15.557], [8.822, 9.099, 16.52], [4.827, 5.986, 19.212], [5.094, 6.028, 15.442], [9.446, 1.339, 15.631], [6.387, 5.118, 15.46], [2.553, 5.006, 16.759], [2.81, 8.301, 15.922], [6.274, 5.405, 18.531], [6.388, 8.737, 13.284], [1.295, 7.433, 17.735]]}, "run_times": ["melt and quench of 2 cells with the learned potential PET-MAD, 64 runs (170 atoms): 3,049 to 9,246 s each on 4 vCPUs (AMD EPYC).", "r²SCAN relaxation, 128 runs (170 atoms): 120 to 1,245 s each on 16 vCPUs (AMD EPYC, Intel Xeon).", "HSE06 single point, 4 runs (170 atoms): 857 to 1,393 s each on 16 vCPUs (AMD EPYC, Intel Xeon)."]}